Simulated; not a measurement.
{"title": "Ge dissolved in TiB₂", "series": ["Ge in conducting borides, oxides and phosphides, between the sites", "Ge in conducting borides, oxides and phosphides, on a metal's site", "Ge in conducting borides, oxides and phosphides, on a non-metal's site", "Guests in TiB₂, between the sites", "Guests in TiB₂, on the B site", "Guests in TiB₂, on the Ti site"], "method": "Plane-wave PAW DFT in our DFT code, in a neutral periodic cell of the ideal crystal, of fixed size, at 0 K, with no zero-point energy or spin–orbit coupling. The learned potential PET-OMat-S 1.0 proposed starting structures, and gives none of the values. r²SCAN relaxed them with quicker settings: a 2×2×2 k-mesh, a smearing of 0.2 eV, coarser grids, larger cores for a host's late metals, and plane waves that fade out around 390 eV. r²SCAN's energies are single points at those structures, on a 6×6×5 mesh (interpolated from a coarser one) with that cutoff at 390 eV and a search for lower electronic and magnetic states, and are extrapolated from a smearing of 0.1 eV to none. PBEsol, RPBE and optB86b-vdW gave single points on the coarse mesh, with spin only where r²SCAN has moments and with those structures stretched to each one's own lattice, and take r²SCAN's correction for the mesh.", "definitions": "A solution energy is that of putting one guest atom in the crystal, and is positive where that costs energy. The guest comes from diamond-cubic Ge. A removed host atom goes to a reservoir at either of two limits. Each is where the host meets that pure element (hexagonal close-packed Ti; α-rhombohedral B) or, if that comes first, where the other element's vacancies cost nothing. Each method has its own limits, which are named as in r²SCAN. These are outer bounds, which ignore antisites, the host's other compounds and any that the guest would form. A relaxation volume is by how much the defect would swell the crystal at a fixed shape (which the bulk modulus also assumes), from the cell's pressure. The strain energy is roughly what that swelling would take off the solution energy, and hasn't been taken off. A route's highest saddle includes the making of any vacancy, and so is its activation energy in equilibrium, along its easiest direction. Routes and sites that aren't listed aren't compared, and may be lower.", "known_errors": "These solution energies haven't been checked against measurements. Interstitials' barriers in compounds haven't been checked against measurements. In compounds, activation energies were on average 51% off the measured ones, and 9 of 10 were too high. That misses our mark for the values. In tests, a final mesh 1.6 times as dense moved 9 solution energies by 0.03 eV on average (0.9% of their size, and 0.06 eV at most). Cells of twice the size moved 15 solution energies by 0.05 eV on average (1.4% of their size, and 0.19 eV at most). VASP in our DFT code's place moved 9 solution energies by 0.01 eV on average (0.3% of their size, and 0.03 eV at most).", "doubts": ["Some of these results are doubtful; see the notes after them."], "host": {"name": "TiB₂", "structure": "AlB₂ type", "space_group": "P6/mmm (191)", "r²SCAN lattice constants, Å": [3.025, 3.025, 3.222], "r²SCAN bulk modulus, GPa": 263, "supercell": "192 sites, at least 12.1 Å from their images", "formation energy, eV per atom": {"r²SCAN": -1.12, "PBEsol": -1.13, "RPBE": -1.04, "optB86b-vdW": -1.1}, "r²SCAN mean Bader charges, e": {"Ti": 1.54, "B": -0.77}, "r²SCAN chemical potentials, in eV from the pure elements'": {"Ti-rich": {"Ti": 0.0, "B": -1.68}, "B-rich": {"Ti": -3.36, "B": 0.0}}}, "sites": {"on the Ti site": {"solution energy, eV": {"against pure Ti": {"r²SCAN": 7.58, "PBEsol": 7.1, "RPBE": 6.9, "optB86b-vdW": 7.1}, "Ti-rich": {"r²SCAN": 7.58, "PBEsol": 7.1, "RPBE": 6.9, "optB86b-vdW": 7.1}, "B-rich": {"r²SCAN": 4.22, "PBEsol": 3.72, "RPBE": 3.8, "optB86b-vdW": 3.81}}, "agreement": "r²SCAN, PBEsol, RPBE and optB86b-vdW put its value against pure Ti from 6.90 to 7.58 eV, a spread of 9% of r²SCAN's value.", "in r²SCAN": {"guest's nearest atoms' distances, Å": {"B": [2.42, 2.42, 2.42, 2.42, 2.42, 2.42, 2.42, 2.42, 2.42, 2.42, 2.42, 2.42], "Ti": [3.01, 3.01, 3.01, 3.01, 3.01, 3.01]}, "guest's Bader charge, e": 0.86, "guest's Bader volume, Å³": 11.1, "guest's moment, μB": 0.0, "relaxation volume, Å³": 2.6, "those distances in the perfect crystal, Å": {"B": [2.38, 2.38, 2.38, 2.38, 2.38, 2.38, 2.38, 2.38, 2.38, 2.38, 2.38, 2.38], "Ti": [3.02, 3.02, 3.02, 3.02, 3.02, 3.02]}, "guest's distance from the site, Å": 0.0, "largest move of a host atom, Å": 0.06, "strain energy of the fixed cell, eV": 0.0, "atoms around the guest (x y z from it, Å)": "B 0.00 1.75 1.67; B 1.52 0.87 1.67; B 0.00 -1.75 1.67; B 1.52 -0.88 -1.67; B 1.52 -0.88 1.67; B -1.52 0.87 -1.67; B -1.52 -0.87 1.67; B -1.52 0.87 1.67; B 1.52 0.87 -1.67; B 0.00 1.75 -1.67; B 0.00 -1.75 -1.67; B -1.52 -0.87 -1.67; Ti 1.50 2.61 0.00; Ti -1.51 -2.61 0.00; Ti 3.01 0.00 0.00; Ti -1.51 2.61 0.00; Ti 1.51 -2.61 0.00; Ti -3.01 0.00 0.00; Ti 0.00 0.00 3.27; Ti 0.00 0.00 -3.27"}}, "on the B site": {"solution energy, eV": {"against pure B": {"r²SCAN": 4.5, "PBEsol": 4.3, "RPBE": 4.43, "optB86b-vdW": 4.37}, "Ti-rich": {"r²SCAN": 2.82, "PBEsol": 2.6, "RPBE": 2.88, "optB86b-vdW": 2.72}, "B-rich": {"r²SCAN": 4.5, "PBEsol": 4.3, "RPBE": 4.43, "optB86b-vdW": 4.37}}, "agreement": "r²SCAN, PBEsol, RPBE and optB86b-vdW put its value against pure B from 4.30 to 4.50 eV, a spread of 4% of r²SCAN's value.", "in r²SCAN": {"guest's nearest atoms' distances, Å": {"B": [1.94, 1.94, 1.94], "Ti": [2.46, 2.46, 2.46, 2.46, 2.46, 2.46]}, "guest's Bader charge, e": -0.78, "guest's Bader volume, Å³": 13.5, "guest's moment, μB": 0.0, "relaxation volume, Å³": 11.6, "those distances in the perfect crystal, Å": {"B": [1.75, 1.75, 1.75]}, "guest's distance from the site, Å": 0.0, "largest move of a host atom, Å": 0.19, "strain energy of the fixed cell, eV": 0.07, "atoms around the guest (x y z from it, Å)": "B 0.00 -1.94 0.00; B 1.68 0.97 0.00; B -1.68 0.97 0.00; Ti -1.57 -0.91 1.66; Ti 1.57 -0.91 1.66; Ti -1.57 -0.91 -1.66; Ti 0.00 1.82 1.66; Ti 1.57 -0.91 -1.67; Ti 0.00 1.82 -1.66; B -1.54 -2.65 0.00; B 1.54 -2.65 0.00; B -3.07 0.00 0.00; B 3.07 0.00 0.00; B 1.53 2.66 0.00; B -1.53 2.66 0.00; B 0.00 0.00 3.23; B 0.00 0.00 -3.23"}}, "added, as an interstitial": {"solution energy, eV": {"r²SCAN": 9.87, "PBEsol": 9.45, "RPBE": 9.53, "optB86b-vdW": 9.5}, "agreement": "r²SCAN, PBEsol, RPBE and optB86b-vdW put it from 9.45 to 9.87 eV, a spread of 4% of r²SCAN's value.", "in r²SCAN": {"form": "The guest is on a site of B, 0.02 Å from its centre. An atom of B (2.8 Å from the guest) lies off the sites, 1.78 Å from an atom of B.", "guest's nearest atoms' distances, Å": {"B": [1.94, 1.95, 1.98], "Ti": [2.45, 2.46, 2.46, 2.47, 2.48, 2.49]}, "guest's Bader charge, e": -0.74, "guest's Bader volume, Å³": 13.5, "guest's moment, μB": 0.0, "relaxation volume, Å³": 20.5, "atoms around the guest (x y z from it, Å)": "B 0.00 1.94 0.01; B 1.70 -0.95 -0.03; B -1.73 -0.95 0.07; Ti 0.00 -1.81 -1.66; Ti 1.57 0.93 -1.66; Ti -1.58 0.92 -1.65; Ti -1.59 0.89 1.67; Ti 1.58 0.92 1.67; Ti 0.38 -1.80 1.68; B -1.51 -1.78 1.63; B -1.54 -2.64 0.03; B 3.07 0.03 -0.01; B -1.55 2.65 0.01; B 1.53 2.67 0.01; B 1.57 -2.66 -0.04; B -3.13 0.03 -0.02; B -0.01 0.01 -3.22; B 0.03 0.02 3.26; B 0.03 -3.49 -0.02", "strain energy of the fixed cell, eV": 0.21}}}, "compared": {"Ti-rich": {"lowest of these sites": {"r²SCAN": "B site", "PBEsol": "B site", "RPBE": "B site", "optB86b-vdW": "B site"}, "each route's highest saddle over the guest on its lowest site, eV": {"as an interstitial": {"r²SCAN": 10.73, "PBEsol": 10.49, "RPBE": 10.12, "optB86b-vdW": 10.29}, "by Ti vacancies": {"r²SCAN": 13.95, "PBEsol": 14.4, "RPBE": 12.88, "optB86b-vdW": 13.73}}, "lowest of these routes": {"r²SCAN": "as an interstitial", "PBEsol": "as an interstitial", "RPBE": "as an interstitial", "optB86b-vdW": "as an interstitial"}}, "B-rich": {"lowest of these sites": {"r²SCAN": "Ti site", "PBEsol": "Ti site", "RPBE": "Ti site", "optB86b-vdW": "Ti site"}, "each route's highest saddle over the guest on its lowest site, eV": {"as an interstitial": {"r²SCAN": 9.33, "PBEsol": 9.38, "RPBE": 9.2, "optB86b-vdW": 9.2}, "by Ti vacancies": {"r²SCAN": 5.82, "PBEsol": 6.51, "RPBE": 5.75, "optB86b-vdW": 6.06}}, "lowest of these routes": {"r²SCAN": "by Ti vacancies", "PBEsol": "by Ti vacancies", "RPBE": "by Ti vacancies", "optB86b-vdW": "by Ti vacancies"}}}, "notes_on_the_results": {"doubts": ["The route as an interstitial has doubts, which its own record lists.", "The route by Ti vacancies has doubts, which its own record lists."]}, "run_times": ["r²SCAN relaxation of the perfect supercell, in our DFT code (192 atoms): 76 s on 16 vCPUs (AMD EPYC).", "r²SCAN single points at the full cutoff, on the fine mesh with a search for lower electronic states, and on the coarse mesh, in our DFT code (192 atoms): 831 s on 16 vCPUs (Intel Xeon).", "single points in PBEsol, RPBE, optB86b-vdW, in our DFT code (192 atoms): 170 s on 8 vCPUs (AMD EPYC).", "relaxations of a reference crystal or molecule in each functional, in our DFT code, 8 runs (2 to 36 atoms): 6 to 49 s each on 8 vCPUs (AMD EPYC).", "a search for single sites' forms with the learned potential PET-OMat-S 1.0, which only proposes structures, 2 runs (192 atoms): 85 to 93 s each on 4 vCPUs (AMD EPYC).", "r²SCAN relaxations of one site, in our DFT code, 2 runs (192 atoms): 111 to 134 s each on 8 vCPUs (AMD EPYC 9755).", "r²SCAN single points at the full cutoff, on the fine mesh with a search for lower electronic states, and on the coarse mesh, in our DFT code, 6 runs (192 to 193 atoms): 29 to 45 s each on one H100.", "single points in PBEsol, RPBE, optB86b-vdW, in our DFT code, 3 runs (192 to 193 atoms): 10 to 22 s each on one H100.", "a search for forms and paths with the learned potential PET-OMat-S 1.0, which only proposes structures (193 atoms): 3,226 s on 8 vCPUs (AMD EPYC).", "a stretch of the search for the lowest path, which is many r²SCAN relaxations and elastic bands, in our DFT code, 2 runs (193 atoms): 508 to 510 s each on one H100.", "a search for forms and paths with the learned potential PET-MAD-S 1.6, which only proposes structures (193 atoms): 6,246 s on 8 vCPUs (AMD EPYC)."]}